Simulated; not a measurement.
{"formula": "MgPdP", "space_group": "P-62m", "property": "optical response and colour of a metal", "method": {"name": "r²SCAN", "program": "dft", "known_error": "In our tests on 21 metals, its reflectance near 633 nm missed the measured one by 4 percentage points in the median, but by 19 to 28 in copper, TiN and AuAl₂, and in an earlier test by 38 in VN."}, "notes": ["The spectrum is that of independent particles, without local fields or spin–orbit coupling. The free electrons' damping isn't calculated, but taken as 0.1 eV. The transitions between bands are smeared by 0.1 eV, and their lifetimes, which would smooth peaks and dips, are left out.", "A reflectance is a flat surface's at normal incidence, and the colour is that of its mirror reflection in daylight. They and ε are means over polarisations. The film is free-standing and has that mean ε, and the sunlight is AM1.5G. The sphere is far smaller than the wavelength, and a value for a range is a mean over photon energy. The dip is the lowest clear local minimum from 390 to 750 nm, and its place is only rough.", "The lowest plasmon is taken as the first energy at which ε₁ rises through zero with an ε₂ under 2, or under 5 if that zero is sharp. The strongest peak of energy loss can lie far higher."], "values": {"unscreened_plasma_energy_of_free_electrons_eV": 3.78, "least_unscreened_plasma_energy_over_polarisations_eV": 3.26, "polarisation_of_plasmon_and_onset": "along c", "lowest_plasmon_eV": 1.84, "interband_onset_eV": null, "width_of_clear_window_above_plasmon_eV": 0.0, "reflectance_percent": {"450 nm": 38, "550 nm": 29, "633 nm": 21, "650 nm": 21}, "permittivity_at_633_nm": {"ε1": 3.7, "ε2": 4.8}, "dip_in_reflectance": {"wavelength_nm": 640, "reflectance_percent": 21}, "interband_ε2": {"0.5 eV": 60, "0.75 eV": 39, "1 eV": 15, "1.25 eV": 8.2, "1.5 eV": 7.6, "2 eV": 4.6, "3 eV": 10, "5 eV": 9.5}, "colour_CIELAB": {"L*": 61, "a*": -8, "b*": -12, "C*": 15}, "sunlight_absorbed_by_an_opaque_piece_percent": 49, "daylight_through_a_10_nm_film_percent": 51, "width_of_hyperbolic_range_eV": 0.0, "absorption_of_a_small_sphere_in_water_um2_per_um3": {"400 to 700 nm": 13, "700 to 1350 nm": 15}, "mean_interband_ε2_from_800_to_2500_nm": 23}, "structure": {"cell": {"a": 6.505, "c": 3.825}, "sites": [["Mg", "3f", 0.4166, 0, 0], ["Pd", "3g", 0.75, 0, 0.5], ["P", "1a", 0, 0, 0], ["P", "2d", "1/3", "2/3", 0.5]], "relaxed_in": "r²SCAN", "starting_structure": "a calculated one from the Alexandria database"}, "ground_state": {"method": "r²SCAN", "program": "dft", "energy_above_hull_meV_per_atom": 46, "magnetic_order": "none"}, "notes_on_the_results": {"notes": ["The free electrons' plasma energy is 3.78 eV (3.3 across c and 4.7 along c). The plasmon is given for light polarised along c, where the crystal conducts best. With the transitions between bands, the lowest plasmon lies at 1.84 eV, where that polarisation's ε₁ rises through zero and ε₂, with the free electrons' part, is 1.5. By axis, the lowest plasmons are: none under 8 eV (a zero at 1.73 eV is too damped) across c and 1.84 eV along c.", "Up to 8 eV, the mean ε₂ of the transitions between bands has a local peak of 12 at 2.6 eV. For light polarised along c, the ε₂ of the transitions between bands is already over 1 at 0.3 eV, the lowest energy that is looked at, so no onset is given. But it falls under 1 higher up. Counting only energies below 5 eV, it stays there longest from 1.46 eV, and that stretch ends at 1.76 eV. It is over 1 at the plasmon, so no clear window, in which it would stay under 1, opens there.", "At 633 nm, by axis, ε is 4.5 + 6.3i across c and 2.0 + 1.7i along c. Depending on the polarisation, it reflects 28% across c and 9% along c, a contrast of 19 points.", "Between 0.5 and 5 eV, a small sphere of it in water absorbs with its most prominent peak at 1.66 eV, where its cross-section for each volume is 56 μm² per μm³ and ε is −3.5 + 1.4i for the polarisation that absorbs most. The sphere's plasmon needs ε₁ near −3.5 and a small ε₂.", "From 6.21 eV to 6.79 eV, ε₁ is negative for one polarisation and positive for another, and that is the widest of several such stretches. But to count as hyperbolic it has to be larger in size than ε₂ in both, and no such range is 0.05 eV wide. Within that stretch it comes nearest at 6.52 eV, where ε is −0.70 + 6.3i across c and 0.66 + 5.6i along c."]}, "run_times": {"this_property": ["r²SCAN single point with independent-particle optics (9 atoms, 539 k-points, 109 bands, k·p interpolation between the k-points): 59 s on 4 vCPUs (AMD EPYC)."]}}